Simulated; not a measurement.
{"formula": "PuIr2Si2", "space_group": "P4/nmm", "property": "magnetic ground state among collinear orders", "method": {"name": "r²SCAN", "program": "dft", "known_error": "On compounds of Ce, Yb and the actinides in our tests, it told rightly whether a magnet has a net moment or is an antiferromagnet in 29 of 41, and gave moments to 30 of 43 that have no magnetic order."}, "notes": ["The moments are spins alone, and a site's is that within a sphere whose radius is about 0.4 of its atom's shortest bond.", "The values with spin–orbit coupling rest on a further run, with no atom moved and the spins started along c. All the others leave it out.", "A real form can lie above another if it is made at high pressure or temperature. DFT can also misrank two forms, as r²SCAN puts rutile above anatase, and hcp Co above bcc.", "A partly filled 5f shell has several states in r²SCAN, and a calculation can end in one that is up to 0.1 eV per atom above the lowest, with another gap and another ranking of the magnetic orders. In our tests, r²SCAN's volumes for metals with moments on plutonium ran from 6% too small to 10% too large.", "The moments on plutonium are the spins alone, without the orbital moment, which opposes the spin and is usually as large or larger. The real moments on plutonium, and their order, may be quite different, and in many such metals they vanish. With five 5f electrons plutonium's real moment is about 1 μB at most, and with six it is zero, so a larger spin here doesn't mean a larger real moment.", "The fillings of the 5f orbitals in these states weren't compared, so some of the difference between them may not be a coupling of the spins.", "DFT can miss strong correlation in the 5f bands of plutonium, so the real states at the Fermi level may be quite different.", "r²SCAN can give a metal moments that are too large, or that the real one lacks, and can choose the wrong order."], "caution": "Some of these results are doubtful; see the notes after them.", "values": {"magnetic_order": "antiferromagnetic", "kind_of_order_is_decided_in_this_method": true, "net_moment_μB_per_formula_unit": 0.0, "site_moments_μB": {"Pu": [4.75, -4.75]}, "with_spin_orbit": {"sizes_of_spin_moments_μB": {"Pu": 4.49}}, "without_it_on_the_same_k_points": {"sizes_of_spin_moments_μB": {"Pu": 4.75}}, "list_of_orders_from_another_structure_or_filling": [{"order": "the ground state's order (spins opposed in half of the Pu–Pu pairs at 4.13 Å, half at 5.68 Å and half at 5.79 Å)", "energy_meV_per_magnetic_atom": -64}, {"order": "spins opposed in all of the Pu–Pu pairs at 4.13 Å, half at 5.68 Å and half at 5.79 Å", "energy_meV_per_magnetic_atom": -23}, {"order": "spins opposed in none of the Pu–Pu pairs at 4.13 Å, all at 5.68 Å and none at 5.79 Å", "energy_meV_per_magnetic_atom": -12.7}, {"order": "parallel spins", "energy_meV_per_magnetic_atom": 0}]}, "structure": {"origin_choice": 2, "cell": {"a": 4.139, "c": 9.815}, "sites": [["Pu", "2c", 0.25, 0.25, 0.2558], ["Ir", "2a", 0.75, 0.25, 0], ["Ir", "2c", 0.25, 0.25, 0.627], ["Si", "2b", 0.75, 0.25, 0.5], ["Si", "2c", 0.25, 0.25, 0.8701]], "relaxed_in": "r²SCAN", "starting_structure": "a calculated one from the Materials Project"}, "ground_state": {"method": "r²SCAN", "program": "dft", "energy_above_hull_meV_per_atom": 34}, "notes_on_the_results": {"notes": ["By their coarse meshes of k-points, the list's energies can be several meV off.", "The runs in the list of orders had another structure, spin state or filling of the orbitals than the ground state, so their energies don't measure the coupling of its spins.", "The crystal lies 34 meV per atom above another structure of this formula, one built by analogy with a form of UIr₂Si₂, in space group I4/mmm.", "Spins are opposed in half of the Pu–Pu pairs at 4.14 Å and in half at 5.62 Å. The spins form (100) layers 2.1 Å apart, two up and two down.", "This is the lowest state found from six collinear starts. The list's distances and energies, per Pu, are from rougher runs with fewer k-points, on the structure to which parallel spins first relaxed. With the two compared states relaxed and with the full k-points, this state lies 32 meV per Pu below parallel spins. The list leaves out further states, from +8.9 up.", "Parallel spins gain 37 meV per Pu by a distortion that changes the crystal's symmetry, to which an opposed order led, and the comparison allows for that. Much of that gain may come from another filling of the f orbitals, and not from the atoms' moves.", "In its magnetic order, a distortion strains the crystal by up to 0.3% and shifts atoms by up to 0.02 Å, which is averaged out in the structure that is given."]}}